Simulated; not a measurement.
{"formula": "Mg2Ni2PtZn5", "space_group": "P4/mbm", "property": "optical response and colour of a metal", "method": {"name": "r²SCAN", "program": "dft", "known_error": "In our tests on 21 metals, its reflectance near 633 nm missed the measured one by 4 percentage points in the median, but by 19 to 28 in copper, TiN and AuAl₂, and in an earlier test by 38 in VN."}, "notes": ["The spectrum is that of independent particles, without local fields or spin–orbit coupling. The free electrons' damping isn't calculated, but taken as 0.1 eV. The transitions between bands are smeared by 0.1 eV, and their lifetimes, which would smooth peaks and dips, are left out.", "A reflectance is a flat surface's at normal incidence, and the colour is that of its mirror reflection in daylight. They and ε are means over polarisations. The film is free-standing and has that mean ε, and the sunlight is AM1.5G. The sphere is far smaller than the wavelength, and a value for a range is a mean over photon energy.", "The lowest plasmon is taken as the first energy at which ε₁ rises through zero with an ε₂ under 2, or under 5 if that zero is sharp. The strongest peak of energy loss can lie far higher. Over 8 eV ε₁ often grazes zero, so the plasmon can be many eV wide, and another zero could have counted. Its energy hasn't been tested against measurement."], "values": {"unscreened_plasma_energy_of_free_electrons_eV": 4.76, "least_unscreened_plasma_energy_over_polarisations_eV": 4.19, "polarisation_of_plasmon_and_onset": "along c", "lowest_plasmon_eV": 13.92, "interband_onset_eV": null, "reflectance_percent": {"450 nm": 55, "550 nm": 57, "633 nm": 60, "650 nm": 60}, "permittivity_at_633_nm": {"ε1": -6.3, "ε2": 19}, "interband_ε2": {"0.5 eV": 110, "0.75 eV": 51, "1 eV": 27, "1.25 eV": 20, "1.5 eV": 20, "2 eV": 19, "3 eV": 12, "5 eV": 5.8}, "plasmonic_quality_−ε1/ε2_at_633_nm": 0.32, "colour_CIELAB": {"L*": 80, "a*": 3, "b*": 3, "C*": 4}, "sunlight_absorbed_by_an_opaque_piece_percent": 35, "daylight_through_a_10_nm_film_percent": 26, "width_of_hyperbolic_range_eV": 0.0, "absorption_of_a_small_sphere_in_water_um2_per_um3": {"400 to 700 nm": 17, "700 to 1350 nm": 5.3}, "mean_interband_ε2_from_800_to_2500_nm": 39}, "structure": {"cell": {"a": 8.648, "c": 3.814}, "sites": [["Mg", "4g", 0.1765, 0.6765, 0], ["Ni", "4g", 0.3833, 0.8833, 0], ["Pt", "2a", 0, 0, 0], ["Zn", "2c", 0, 0.5, 0.5], ["Zn", "8j", 0.0702, 0.204, 0.5]], "relaxed_in": "r²SCAN", "starting_structure": "a calculated one from the Alexandria database"}, "ground_state": {"method": "r²SCAN", "program": "dft", "energy_above_hull_meV_per_atom": 87, "magnetic_order": "none"}, "notes_on_the_results": {"notes": ["The free electrons' plasma energy is 4.76 eV (4.2 across c and 5.7 along c). The plasmon is given for light polarised along c, where the crystal conducts best. With the transitions between bands, the lowest plasmon lies at 13.92 eV, where that polarisation's ε₁ rises through zero and ε₂, with the free electrons' part, is 1.0.", "For light polarised along c, the ε₂ of the transitions between bands is already over 1 at 0.3 eV, the lowest energy that is looked at, so no onset is given. A clear window, in which it stays under 1 just above the plasmon, is looked for only where the plasmon lies under 5 eV.", "The absorption of a small sphere of it in water has no strong, clear peak between 0.5 and 5 eV, but rises to 90 μm² per μm³ by 5 eV. The sphere's plasmon needs ε₁ near −3.5 and a small ε₂."]}, "run_times": {"this_property": ["r²SCAN single point with independent-particle optics (20 atoms, 216 k-points, 255 bands, k·p interpolation between the k-points): 7.8 min on 4 vCPUs (Intel Xeon)."]}}